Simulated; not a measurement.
{"material": "amorphous SiO₂/largely crystalline HfO₂ with an oxide layer of 75% Ga and 25% La", "family": "dipole layers between amorphous silica and largely crystalline hafnia", "design": {"dopant": "Ga", "codopant": "La", "share": 25}, "added_cations_1e14_per_cm2": {"Ga": 5.44, "La": 1.81}, "method": "Learned potentials made this structure. NEP89 quenched the two films, and PET-MAD relaxed them, and then, with every mass set to 25 u, melted the middle of the stack at 5000 K, held it at 3200 K for 4.5 ps, cooled it to 1400 K in 9 ps and then to 100 K, and relaxed it. r²SCAN at 500 eV (PAW, Γ point, dipole correction) then relaxed it for up to 12 steps, towards 0.12 eV/Å. Atoms tagged 0 stayed where the potentials put them, and those tagged 2 moved as one body. The undoped stacks' and crystalline oxides' values were calculated beforehand in the DFT code, with the same PAW files. A threshold shift is the vacuum step of a blank, which is the same stack with a layer of HfO₂, less this stack's.", "check_against_measurements": "This method missed its check: for six elements, differences between mean shifts were 0.32 V off, where 0.25 was allowed and predicting no change gives 0.44. That supports a large change's direction, and not its size. The other quantities are unchecked. No measured shift was compared for Ga.", "limits": "There is no silicon channel, gate metal or fixed charge, and the layer was put at the interface by hand. The potentials have no explicit long-range electrostatics. PET-MAD's energies favour large dipoles more than r²SCAN's do, so it probably exaggerates differences between layers. The slab's free faces can set its gap. The melt's height is fixed by an assumed volume for each oxide, which the added thickness mostly repeats.", "note": "This is one small glass. Its step scatters from glass to glass by 0.6 to 1.2 V, depending on the layer, so only the mean of many is a prediction. A state's shares are as the DFT code divides it among the atoms, and another division would give other shares.", "zero_of_the_shifts": "The blank only adds HfO₂ to HfO₂, which should shift nothing, yet its vacuum step lies 0.26 ± 0.05 V from that of the stack with no layer, for an unknown cause. So the zero of these shifts is unsure by about that much, and those from the blank were mostly more negative than the measured ones. This layer's mean shift is negative from the blank and positive from the stack with no layer, so the calculation doesn't show which way it moves a threshold.", "threshold_shift_of_all_cells_V": {"mean": -0.151, "standard_error": 0.07, "cells": 128, "mean_from_the_stack_with_no_layer": 0.114}, "r2SCAN": {"vacuum_step_hafnia_less_silica_eV": -2.677, "slab_gap_eV": 3.128, "highest_filled_state_shares": {"O": 0.95, "Si": 0.03, "Hf": 0.0, "Ga": 0.01, "La": 0.02}, "lowest_empty_state_shares": {"O": 0.39, "Si": 0.0, "Hf": 0.61, "Ga": 0.0, "La": 0.0}, "threshold_shift_V": 1.259, "largest_force_left_eV_per_angstrom": 0.12, "dopants": {"Ga": {"effective_coordination_number": 4.03, "oxygen_bond_angstrom": 1.865, "share_of_its_oxygens_on_Si": 0.29, "share_of_its_oxygens_on_Hf": 0.76}, "La": {"effective_coordination_number": 4.34, "oxygen_bond_angstrom": 2.355, "share_of_its_oxygens_on_Si": 0.64, "share_of_its_oxygens_on_Hf": 0.55}}, "Si_O_Si_bridges": 41, "oxygens_on_one_Si": 14, "O_O_bonds": 0}, "structure_from_the_learned_potentials": {"cell_angstrom": [10.5, 10.5, 29.0], "elements": "O O O O O O Si O O O O O Si Si O O Si O O Si O O Si Si O O O Si O Si Si O O O O O Si O O O Si O O Si Si Si O Si Si Si Si Si O O Si Si O O O O O Si O O Si O O O O O O O Hf O Hf Hf O Hf Hf Hf O Hf O O O O O O O Hf Hf O Hf Hf O O O O Hf O O O Hf O O O O Hf O O O O O Hf O O O Hf Hf Hf O Hf O O O Hf Hf O O O O O O O O O O Hf Hf O O O Hf O O O Ga O O Ga O Ga O Ga O Ga La O Ga O La O O O", "tags": "11011101000011110100001111110101011001101010001011111001111110011000000121112121222212212121211121221121211211122111211112222122112212222121112211111111111111111111", "positions_angstrom": [[9.3, 3.498, 11.229], [0.894, 0.011, 12.092], [5.738, 10.232, 6.356], [4.74, 7.048, 13.656], [2.764, 5.343, 13.124], [4.16, 0.609, 11.061], [6.43, 6.566, 7.585], [0.527, 5.358, 10.895], [1.25, 0.537, 7.469], [0.655, 1.933, 5.349], [3.642, 8.702, 6.795], [6.142, 5.999, 9.106], [6.845, 4.617, 12.655], [5.196, 6.86, 10.107], [10.044, 1.338, 9.153], [5.412, 9.61, 13.113], [0.728, 7.141, 7.986], [2.252, 1.766, 9.519], [9.621, 7.134, 5.439], [8.644, 1.46, 8.324], [10.139, 5.967, 7.743], [3.02, 0.403, 5.676], [4.24, 5.744, 12.815], [7.766, 1.812, 13.217], [8.012, 8.727, 12.796], [7.612, 3.448, 13.583], [6.742, 1.078, 14.223], [5.008, 0.533, 18.495], [0.461, 9.756, 5.244], [5.226, 8.448, 14.211], [0.999, 1.764, 8.506], [4.429, 6.016, 11.233], [2.16, 6.698, 7.333], [0.826, 7.436, 9.522], [6.816, 4.089, 11.124], [4.944, 6.432, 6.87], [1.363, 0.512, 5.853], [7.752, 2.527, 9.171], [0.9, 7.89, 11.89], [7.773, 0.113, 8.098], [3.222, 0.445, 9.68], [8.379, 9.39, 5.927], [7.432, 6.118, 12.715], [7.14, 9.61, 6.984], [4.124, 10.233, 6.734], [3.674, 7.267, 7.505], [3.584, 0.796, 13.81], [10.28, 2.947, 6.334], [0.122, 6.912, 10.864], [7.702, 7.496, 11.814], [1.694, 9.271, 11.539], [7.888, 2.946, 10.708], [1.148, 3.038, 12.261], [0.056, 8.493, 7.39], [9.87, 8.713, 5.937], [4.079, 10.371, 12.534], [7.529, 1.643, 11.635], [1.428, 3.422, 15.159], [5.342, 4.609, 13.253], [9.007, 7.151, 10.892], [2.25, 5.84, 15.803], [9.252, 5.818, 6.387], [8.962, 2.128, 6.872], [6.328, 7.768, 10.908], [0.104, 4.186, 11.939], [9.746, 4.379, 5.743], [3.961, 7.389, 9.1], [6.796, 8.162, 7.648], [7.65, 5.815, 6.792], [4.055, 0.388, 8.227], [0.745, 3.134, 7.649], [2.281, 9.651, 10.013], [5.133, 6.705, 22.226], [6.756, 4.591, 18.058], [8.243, 9.804, 14.517], [8.682, 5.719, 18.14], [5.132, 2.821, 23.699], [6.99, 8.306, 19.682], [3.382, 4.117, 23.329], [1.579, 0.613, 18.214], [1.633, 2.822, 23.702], [6.884, 9.368, 23.327], [10.383, 0.338, 21.941], [6.882, 2.867, 21.745], [3.544, 10.313, 18.726], [5.135, 8.073, 23.697], [5.132, 0.014, 23.751], [1.632, 1.728, 20.092], [3.381, 2.866, 21.744], [5.141, 5.85, 18.477], [3.383, 9.368, 23.327], [8.598, 9.566, 19.646], [6.88, 4.117, 23.329], [10.348, 3.132, 19.656], [6.058, 9.897, 18.958], [3.894, 7.496, 18.118], [3.383, 0.339, 21.937], [4.998, 0.834, 16.881], [8.631, 6.704, 22.227], [10.386, 8.118, 21.741], [1.478, 9.564, 19.781], [8.649, 1.772, 20.123], [10.383, 9.365, 23.328], [1.567, 4.273, 20.155], [3.384, 5.59, 21.94], [5.066, 4.272, 19.879], [5.009, 1.705, 19.712], [1.632, 6.703, 22.225], [10.307, 5.015, 13.339], [8.632, 4.278, 19.703], [3.185, 4.971, 18.266], [8.633, 8.072, 23.698], [8.632, 0.014, 23.756], [2.82, 3.864, 16.43], [6.925, 7.165, 18.036], [10.392, 9.864, 17.899], [10.384, 2.865, 21.747], [8.676, 0.6, 18.222], [10.29, 8.448, 19.572], [3.261, 3.245, 19.698], [7.112, 1.96, 18.076], [5.134, 1.454, 22.227], [3.384, 8.117, 21.742], [1.632, 5.263, 23.752], [5.132, 5.263, 23.754], [6.901, 3.204, 19.611], [1.633, 1.454, 22.229], [8.634, 2.823, 23.702], [8.218, 5.72, 16.183], [0.049, 4.725, 18.127], [8.629, 5.263, 23.755], [6.881, 5.59, 21.939], [1.611, 7.054, 19.948], [6.886, 8.118, 21.742], [1.632, 8.072, 23.696], [6.885, 0.342, 21.939], [1.634, 0.013, 23.755], [3.179, 8.494, 19.638], [10.382, 4.117, 23.331], [8.102, 0.069, 16.433], [5.204, 7.161, 20.133], [8.654, 6.985, 20.056], [8.635, 1.455, 22.23], [10.38, 5.59, 21.941], [6.641, 8.314, 15.063], [4.461, 3.3, 15.718], [3.29, 7.338, 16.314], [5.041, 6.164, 16.371], [3.085, 9.096, 12.396], [3.702, 0.234, 15.622], [9.125, 1.075, 13.729], [1.485, 5.598, 18.839], [9.888, 8.902, 15.035], [0.191, 8.515, 16.55], [2.695, 2.462, 17.934], [1.378, 5.059, 14.229], [1.039, 1.412, 13.795], [1.912, 8.386, 16.98], [6.763, 6.766, 16.081], [2.028, 0.585, 16.215], [6.521, 2.73, 15.935], [4.098, 8.864, 15.356], [10.0, 7.327, 17.888], [10.324, 1.851, 18.082]]}, "structure_after_r2SCAN": {"cell_angstrom": [10.5, 10.5, 29.0], "elements": "O O O O O O Si O O O O O Si Si O O Si O O Si O O Si Si O O O Si O Si Si O O O O O Si O O O Si O O Si Si Si O Si Si Si Si Si O O Si Si O O O O O Si O O Si O O O O O O O Hf O Hf Hf O Hf Hf Hf O Hf O O O O O O O Hf Hf O Hf Hf O O O O Hf O O O Hf O O O O Hf O O O O O Hf O O O Hf Hf Hf O Hf O O O Hf Hf O O O O O O O O O O Hf Hf O O O Hf O O O Ga O O Ga O Ga O Ga O Ga La O Ga O La O O O", "tags": "11011101000011110100001111110101011001101010001011111001111110011000000121112121222212212121211121221121211211122111211112222122112212222121112211111111111111111111", "positions_angstrom": [[9.022, 3.834, 11.074], [0.756, 0.154, 11.945], [5.738, 10.232, 6.356], [4.499, 7.116, 13.584], [2.68, 5.239, 13.104], [4.115, 0.687, 11.063], [6.43, 6.566, 7.585], [0.437, 5.49, 10.843], [1.25, 0.537, 7.469], [0.655, 1.933, 5.349], [3.642, 8.702, 6.795], [6.142, 5.999, 9.106], [6.73, 4.626, 12.585], [5.161, 6.838, 10.093], [10.039, 1.362, 9.162], [5.233, 9.713, 13.159], [0.728, 7.141, 7.986], [2.254, 1.801, 9.509], [9.621, 7.134, 5.439], [8.644, 1.46, 8.324], [10.139, 5.967, 7.743], [3.02, 0.403, 5.676], [4.132, 5.736, 12.802], [7.683, 1.868, 13.237], [7.819, 8.723, 12.816], [7.564, 3.52, 13.533], [6.556, 1.238, 14.192], [4.585, 0.656, 18.419], [0.461, 9.756, 5.244], [4.921, 8.515, 14.181], [0.999, 1.764, 8.506], [4.422, 5.957, 11.227], [2.16, 6.698, 7.333], [0.808, 7.521, 9.507], [6.514, 3.94, 11.135], [4.944, 6.432, 6.87], [1.363, 0.512, 5.853], [7.684, 2.496, 9.143], [0.784, 8.02, 11.871], [7.773, 0.113, 8.098], [3.216, 0.48, 9.66], [8.379, 9.39, 5.927], [7.327, 6.107, 12.534], [7.14, 9.61, 6.984], [4.124, 10.233, 6.734], [3.674, 7.267, 7.505], [3.397, 0.932, 13.796], [10.28, 2.947, 6.334], [0.031, 7.045, 10.823], [7.593, 7.546, 11.755], [1.58, 9.39, 11.483], [7.736, 2.973, 10.662], [0.788, 3.153, 12.204], [0.056, 8.493, 7.39], [9.87, 8.713, 5.937], [3.939, 10.501, 12.54], [7.622, 1.667, 11.644], [1.093, 3.576, 15.061], [5.296, 4.688, 13.361], [8.92, 7.306, 10.834], [1.888, 6.04, 15.658], [9.252, 5.818, 6.387], [8.962, 2.128, 6.872], [6.217, 7.831, 10.873], [-0.156, 4.373, 11.845], [9.746, 4.379, 5.743], [3.961, 7.389, 9.1], [6.796, 8.162, 7.648], [7.65, 5.815, 6.792], [4.055, 0.388, 8.227], [0.745, 3.134, 7.649], [2.267, 9.697, 9.995], [4.652, 6.866, 22.132], [6.297, 4.741, 18.043], [7.992, 9.805, 14.522], [8.222, 5.81, 18.08], [4.651, 2.982, 23.606], [6.531, 8.439, 19.578], [2.902, 4.278, 23.236], [1.143, 0.765, 18.161], [1.152, 2.983, 23.608], [6.403, 9.529, 23.233], [9.902, 0.499, 21.847], [6.402, 3.028, 21.651], [3.13, 10.451, 18.71], [4.654, 8.234, 23.604], [4.652, 0.174, 23.658], [1.18, 1.897, 20.009], [2.9, 3.027, 21.651], [4.708, 5.979, 18.424], [2.902, 9.529, 23.233], [8.162, 9.685, 19.586], [6.4, 4.278, 23.236], [9.885, 3.263, 19.555], [5.728, 10.112, 18.87], [3.754, 7.785, 17.967], [2.902, 0.5, 21.844], [4.619, 0.958, 16.825], [8.15, 6.864, 22.134], [9.905, 8.279, 21.647], [1.028, 9.724, 19.724], [8.154, 1.905, 20.038], [9.902, 9.526, 23.235], [1.08, 4.443, 20.046], [2.903, 5.751, 21.846], [4.579, 4.405, 19.803], [4.618, 1.866, 19.582], [1.152, 6.864, 22.131], [10.086, 5.258, 13.219], [8.183, 4.409, 19.635], [2.715, 5.212, 18.183], [8.152, 8.233, 23.604], [8.152, 0.175, 23.663], [2.44, 4.056, 16.345], [6.522, 7.277, 17.941], [9.999, 9.973, 17.827], [9.903, 3.026, 21.654], [8.206, 0.681, 18.128], [9.845, 8.588, 19.508], [2.775, 3.428, 19.613], [6.826, 2.188, 17.856], [4.653, 1.615, 22.133], [2.903, 8.278, 21.649], [1.152, 5.424, 23.659], [4.652, 5.424, 23.66], [6.45, 3.293, 19.489], [1.152, 1.614, 22.135], [8.153, 2.984, 23.608], [7.716, 5.649, 16.114], [-0.416, 4.827, 18.01], [8.148, 5.424, 23.662], [6.4, 5.75, 21.846], [1.126, 7.17, 19.89], [6.406, 8.279, 21.648], [1.152, 8.233, 23.602], [6.404, 0.502, 21.845], [1.153, 0.174, 23.661], [2.674, 8.572, 19.436], [9.901, 4.278, 23.237], [7.689, -0.092, 16.439], [4.747, 7.291, 20.061], [8.174, 7.119, 19.986], [8.154, 1.616, 22.136], [9.9, 5.751, 21.848], [6.311, 8.344, 15.051], [4.034, 3.361, 15.66], [2.967, 7.446, 16.283], [4.612, 6.164, 16.305], [2.916, 9.253, 12.427], [3.39, 0.333, 15.583], [8.969, 1.07, 13.842], [0.978, 5.771, 18.705], [9.662, 8.926, 15.023], [-0.113, 8.581, 16.58], [2.23, 2.646, 17.838], [1.158, 5.209, 14.079], [0.847, 1.519, 13.682], [1.535, 8.243, 17.294], [6.332, 6.798, 16.025], [1.692, 0.525, 16.206], [6.16, 3.08, 15.733], [3.73, 8.93, 15.276], [9.529, 7.424, 17.84], [9.879, 1.945, 18.018]]}, "run_times": ["melt and quench of 2 cells with the learned potential PET-MAD, 64 runs (164 atoms): 2,254 to 5,695 s each on 4 vCPUs (AMD EPYC, Intel Xeon).", "r²SCAN relaxation, 128 runs (164 atoms): 129 to 1,368 s each on 16 vCPUs (AMD EPYC, Intel Xeon).", "HSE06 single point, 4 runs (164 atoms): 398 to 776 s each on 16 vCPUs (AMD EPYC)."]}